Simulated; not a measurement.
{"formula": "V2CrPtN", "space_group": "P4/mmm", "property": "magnetic ground state among collinear orders", "method": {"name": "r²SCAN", "program": "dft", "known_error": "On metals of V to Ni other than oxides and halides in our tests, it told rightly whether a magnet has a net moment or is an antiferromagnet in 82 of 96, made strong magnets' net moments 14% too large on average, and gave moments to 13 of 22 that have no magnetic order. Its competing phases and elements may have used any of our builds. Put on one zero, their energies agreed within 0.13 meV per atom in nine of ten, but about one magnetic run in fifty ended in another state."}, "notes": ["The moments are spins alone, and a site's is that within a sphere whose radius is about 0.4 of its atom's shortest bond.", "The values with spin–orbit coupling rest on a further run, with no atom moved and the spins started along c. All the others leave it out.", "The polarisation is averaged over about 0.1 eV, and is negative since it favours the spin of the negative moments.", "Moments that are too large can reverse the polarisation's sign, as they do in iron.", "In our tests r²SCAN made most magnetic metals' net moments too large, a few by over half. A weak moment can be several times too large, and even a large one may not be real."], "caution": "Some of these results are doubtful; see the notes after them.", "values": {"magnetic_order": "ferrimagnetic", "kind_of_order_is_decided_in_this_method": true, "net_moment_μB_per_formula_unit": 0.02, "magnetisation_T": 0.003, "site_moments_μB": {"V": -0.97, "Cr": 2.14, "Pt": -0.04, "N": 0.06}, "spin_polarisation_at_fermi_level_percent": -38, "with_spin_orbit": {"sizes_of_spin_moments_μB": {"V": 0.96, "Cr": 2.13}}, "without_it_on_the_same_k_points": {"sizes_of_spin_moments_μB": {"V": 0.98, "Cr": 2.14}}, "list_of_orders": [{"order": "the ground state's order (spins opposed in none of the V–V pairs at 2.78 Å, all of the Cr–V pairs at 2.79 Å, none of the bridged V–V pairs at 3.93 Å and none of the Cr–Cr pairs at 3.96 Å)", "energy_meV_per_magnetic_atom": 0}, {"order": "spins opposed in half of the V–V pairs at 2.78 Å, half of the Cr–V pairs at 2.79 Å, all of the bridged V–V pairs at 3.93 Å and all of the Cr–Cr pairs at 3.96 Å", "energy_meV_per_magnetic_atom": 37}, {"order": "spins opposed in half of the V–V pairs at 2.78 Å, 3/4 of the Cr–V pairs at 2.79 Å, half of the bridged V–V pairs at 3.93 Å and none of the Cr–Cr pairs at 3.96 Å", "energy_meV_per_magnetic_atom": 53}]}, "structure": {"cell": {"a": 3.929, "c": 3.957}, "sites": [["V", "2e", 0, 0.5, 0.5], ["Cr", "1a", 0, 0, 0], ["Pt", "1c", 0.5, 0.5, 0], ["N", "1b", 0, 0, 0.5]], "relaxed_in": "r²SCAN", "starting_structure": "a calculated one from the Open Quantum Materials Database"}, "ground_state": {"method": "r²SCAN", "program": "dft", "energy_above_hull_meV_per_atom": 57}, "notes_on_the_results": {"notes": ["By their coarse meshes of k-points, the list's energies can be several meV off.", "Spins are opposed in all of the Cr–V pairs at 2.79 Å and in none of the Cr–Cr pairs at 3.93 Å. The pairs that N bridges at over 140° are V–N–V at 3.93 Å (180°), all parallel; and Cr–N–Cr at 3.96 Å (180°), all parallel.", "This is the lowest state found from ten collinear starts. The list's distances and energies, per V or Cr atom, are from rougher runs with fewer k-points, on the structure relaxed from parallel spins. Some spins of a parallel start turned over by themselves, so there is no relaxed parallel state to compare with. The list leaves out further states, from +59 up."]}}